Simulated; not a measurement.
{"formula": "K2ZrRe2N6", "space_group": "C2/m", "property": "refractive index and optical absorption", "method": {"name": "r²SCAN by independent particles, moved to HSE06's gap, without excitons, local fields, phonons or spin–orbit coupling", "program": "dft", "known_error": "In our tests on 54 crystals with direct gaps over 1.2 eV, it missed the refractive index measured below the gap by 3% on average, while Abbe numbers were about a quarter too high, and absorption near the edge was often only half the measured."}, "notes": ["If p, d or f levels of Re form a band edge, spin–orbit coupling mixes them, which can brighten a weak or forbidden transition, though not one that parity forbids, and can shrink the spread between polarisations.", "The onsets share the error of HSE06's gap. In our tests on 150 semiconductors to which it gave 1 to 4 eV, HSE06 missed the measured gap by 0.3 eV on average, and was up to about 1 eV too narrow in ionic ones.", "Coordinates of k are in the reciprocal axes of the conventional cell."], "caution": "Some of these results are doubtful; see the notes after them.", "values": {"refractive_index_at_long_wavelengths": 2.52, "electronic_permittivity": 6.33, "refractive_index_at_589_nm": 2.84, "refractive_index_at_589_nm_by_polarisation": {"nearly perpendicular to the ab plane": 2.55, "at 3° from a": 2.95, "along b": 3.0}, "birefringence_at_long_wavelengths": 0.411, "birefringence_at_589_nm": 0.449, "abbe_number": null, "onset_of_direct_absorption_at_1_per_μm_eV": 2.28, "onset_above_band_gap_eV": 0.85, "onset_of_direct_absorption_at_10_per_μm_eV": 2.68, "direct_absorption_at_589_nm_per_μm": 0.44, "efficiency_of_an_ideal_solar_cell_0.5_μm_thick_by_direct_absorption_percent": 10.7}, "structure": {"cell": {"a": 10.489, "b": 6.049, "c": 7.057, "beta": 120.82}, "sites": [["K", "4i", 0.2185, 0, 0.6772], ["Zr", "2a", 0, 0, 0], ["Re", "4i", 0.4359, 0, 0.2812], ["N", "4i", 0.2447, 0, 0.1894], ["N", "8j", -0.0004, 0.2546, 0.7786]], "relaxed_in": "r²SCAN", "starting_structure": "a calculated one from the Alexandria database"}, "ground_state": {"method": "r²SCAN", "program": "dft", "energy_above_hull_meV_per_atom": 40, "magnetic_order": "none"}, "notes_on_the_results": {"notes": ["Every transition is moved up by 0.72 eV, which makes the least direct gap 2.07 eV, as in HSE06. The band gap in HSE06 is 1.42 eV, and without phonons nothing is absorbed between the two.", "The transition across r²SCAN's least direct gap, at the zone-boundary point k = (0.5, 0.5, 0), is weak: its Kane energy 2|p|²/m is 0.11 eV, as a mean over polarisations. The first transition at that point whose mean Kane energy is 1 eV or more lies 1.22 eV higher.", "Some polarisation reaches 1 per μm at 2.14 eV, and at 2.42 eV all of them do, a spread of 0.29 eV. The first polarisation lies at 15° from a and the last at 17° from a, 2° apart. In between, the strongest absorption falls back to 0.92 per μm, at 2.24 eV.", "Up to 9 eV, the mean ε₂, smoothed by 0.1 eV, has peaks of 8.4 at 5.3 eV and 5.1 at 7.1 eV.", "Light of 589 nm lies above the direct gap, so the index there is the real part of a complex one, which we haven't tested and which can change fast with the wavelength. The mean index rises by 0.2981 from 656 to 486 nm, for an Abbe number of 6.2, which doesn't count, since the crystal absorbs at or near those wavelengths.", "Sunlight (AM1.5G) offers 32.0 mA/cm² above the band gap of 1.42 eV, of which a film 500 nm thick on a mirror, with no reflection at its front, absorbs 10.6 by direct transitions. With only the radiative loss of a perfect absorber with that gap, a film's efficiency would be 10.7%. With so indirect a gap a real film also absorbs with a phonon's help, as silicon does, and could be far more efficient.", "The remaining notes are on the crystal's structure and ground state.", "At its size, the gap in r²SCAN is typically 20 to 40% too narrow, by our tests, and can be under half the real one."]}, "run_times": {"this_property": ["HSE06 single point with band energies (11 atoms, 100 k-points, bands at 2 k-points): 12 s on 16 vCPUs (AMD EPYC).", "r²SCAN single point with independent-particle optics (11 atoms, 180 k-points, 99 bands, k·p interpolation between the k-points): 36 s on 4 vCPUs (AMD EPYC).", "r²SCAN single point with independent-particle optics (11 atoms, 180 k-points, 1 k-point for the optics, 31 empty bands): 16 s on 4 vCPUs (AMD EPYC).", "Together these used 6.7 vCPU-minutes."]}}